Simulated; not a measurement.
{"material": "PbSnO₃/LaLuO₃ on PbSnO₃(001)", "family": "junctions of perovskite oxides", "design": {"substrate": "PbSnO3", "face": "001", "first": "PbSnO3", "second": "LaLuO3"}, "junction": "PbSnO₃/LaLuO₃ on PbSnO₃(001)", "structure": "perovskite", "substrate": "PbSnO₃", "face": "(001)", "method": {"program": "dft", "version": "0.2.0 for most permittivities and relaxations of superlattices", "settings": "PAW at 520 eV. Each layer is relaxed in r²SCAN as a strained bulk crystal. Its band edges are those of a dielectric-dependent hybrid, which is PBE0 with its share of exact exchange set once to the inverse of the layer's electronic permittivity in r²SCAN. r²SCAN adds the shifts from a finer k-mesh and from spin–orbit coupling. The potentials at the atoms of an r²SCAN superlattice line up the two layers, whose middles are held while the interfaces relax, and the barriers are the mean of its two interfaces'."}, "check_against_measurements": {"summary": "The barrier for holes was compared with five measured junctions (Schafranek et al., 2011; Treske et al., 2015; Baniecki et al., 2017; Kim et al., 2019; Hoffmann et al., 2026), which are too few for a verdict. Two of the five are photoemission values that their authors think 0.3 and 0.4 eV too small, and two more junctions were left out since laboratories disagree. Its mean error was 0.58 eV in a value, more than the measured values' mean size of 0.34 eV, and 0.43 eV in a change between two junctions, which beats predicting no change (0.73 eV) only through one of the five. Two barriers calculated as 1.1 eV were measured as 0.16 and 0.30 eV, and one calculated as −0.54 eV as 0.15 eV. HSE06, which hadn't been chosen beforehand, did better on the same five, with 0.37 eV in a value and 0.16 eV in a change. The barrier for electrons did worse than predicting no change, with a mean error of 1.2 eV on six junctions, whose values were derived from valence offsets and gaps, or from tunnelling fits that their authors call underestimates (Kim et al., 2017 and 2019; Cho et al., 2021). Alloys and the gaps are unchecked.", "properties": {"barrier for holes": {"bar": "missed, with too few cases, an error in a change of 0.43 eV, against a bar of 0.35 and 0.73 for predicting no change, and an error in a value of 0.58 eV, against a bar of 0.17", "least_change_taken_as_resolved": "0.75 eV"}}, "failed": {"barrier for electrons": "an error in a change of 0.83 eV, against a bar of 0.13 and 0.27 for predicting no change"}}, "warnings": "An alloy is one small ordered cell, the interfaces are undoped, and the atoms don't vibrate. Whether a layer could be grown, or would relax its strain, separate or take another structure, is untested. Each bulk layer keeps a centre of inversion, so a ferroelectric is calculated unpolarised. The superlattice's free planes can polarise. In five junctions with a titanate, barring their moves in the plane changed the r²SCAN line-up by up to 0.05 eV. Relaxed in the DFT code's r²SCAN, eleven alloys' lattice constants lay from 0.1% below to 0.8% above the interpolated ones, so an alloy's strains can be out by that much. Two B cations in equal amounts are in rock-salt order, whose gap may be far from a random alloy's. The layers share an AO plane at one interface and a BO₂ plane at the other, and the barriers are the mean of the two. Those planes leave no charge even where the cations' valences differ, so any electron gas is left out.", "definitions": "The barrier for electrons is the second layer's conduction edge less the first's, and that for holes is the first's valence edge less the second's. Of the four methods, the last is the result, and the only one that the check against measurements speaks of. The substrate only sets the lattice in the plane. Strain is positive under tension, against a lattice that in an alloy is interpolated linearly between calculated ones.", "barriers_from_the_first_layer_into_the_second_eV": {"r²SCAN": {"electrons": 2.75, "holes": -0.357}, "HSE06": {"electrons": 3.262, "holes": 0.147}, "dielectric-dependent hybrid": {"electrons": 3.396, "holes": 0.372}, "that hybrid with spin–orbit coupling": {"electrons": 3.432, "holes": 0.142}}, "calculated_alignment": "straddling (type I)", "layers": [{"material": "PbSnO₃", "is_an_ordered_model_of_an_alloy": false, "strains_along_the_cell_vectors_in_the_plane_percent": [0.0, 0.0], "principal_strains_in_the_plane_percent": [0.0, 0.0], "strain_along_the_growth_percent": -0.24, "mean_bonds_A": {"Sn–O": 2.066}, "mean_B_O_B_angles_degrees": {"in the plane": 160.4, "across the plane": 159.3}, "electronic_permittivity_r2scan": 5.58, "share_of_exact_exchange": 0.179, "orbitals_of_the_edges_r2scan": {"valence": {"O 2p": 0.794, "Pb 6s": 0.194, "Pb 6p": 0.005}, "conduction": {"O 2s": 0.125, "O 2p": 0.263, "Sn 5s": 0.56, "Pb 6s": 0.045, "Pb 6p": 0.006}}, "gap_eV": {"r²SCAN": 2.191, "HSE06": 2.878, "dielectric-dependent hybrid": 3.022, "that hybrid with spin–orbit coupling": 3.003}, "structure_before_relaxing_A": {"symbols": ["O", "O", "O", "O", "O", "O", "O", "O", "O", "O", "O", "O", "Sn", "Sn", "Sn", "Sn", "Pb", "Pb", "Pb", "Pb"], "cell": [[5.759, 0.0, 0.0], [0.0, 5.759, 0.0], [0.0, 0.0, 8.144]], "positions": [[1.295775, 1.583725, -0.203611], [4.175275, 1.295775, 0.203611], [1.583725, 4.463225, -0.203611], [4.463225, 4.175275, 0.203611], [0.287934, 0.0, 2.036], [2.591566, 2.8795, 2.036], [1.295775, 1.583725, 4.275611], [4.175275, 1.295775, 3.868389], [1.583725, 4.463225, 4.275611], [4.463225, 4.175275, 3.868389], [-0.287934, 0.0, 6.108], [3.167434, 2.8795, 6.108], [0.0, 0.0, 0.0], [2.8795, 2.8795, 0.0], [0.0, 0.0, 4.072], [2.8795, 2.8795, 4.072], [2.8795, 0.0, 2.036], [0.0, 2.8795, 2.036], [2.8795, 0.0, 6.108], [0.0, 2.8795, 6.108]]}, "structure_after_relaxing_A": {"symbols": ["O", "O", "O", "O", "O", "O", "O", "O", "O", "O", "O", "O", "Sn", "Sn", "Sn", "Sn", "Pb", "Pb", "Pb", "Pb"], "cell": [[5.759, 0.0, 0.0], [0.0, 5.759, 0.0], [0.0, 0.0, 8.124748]], "positions": [[1.300225, 1.57681, 7.831419], [4.179725, 1.30269, 0.293329], [1.579275, 4.45631, 7.831419], [4.458775, 4.18219, 0.293329], [0.369822, 0.029134, 2.031187], [2.509678, 2.908634, 2.031187], [1.300225, 1.57681, 4.355703], [4.179725, 1.30269, 3.769045], [1.579275, 4.45631, 4.355703], [4.458775, 4.18219, 3.769045], [5.389178, -0.029134, 6.093561], [3.249322, 2.850366, 6.093561], [0.0, -0.0, 0.0], [2.8795, 2.8795, 0.0], [0.0, -0.0, 4.062374], [2.8795, 2.8795, 4.062374], [2.92934, -0.06949, 2.031187], [-0.04984, 2.81001, 2.031187], [2.82966, 0.06949, 6.093561], [0.04984, 2.94899, 6.093561]]}}, {"material": "LaLuO₃", "is_an_ordered_model_of_an_alloy": false, "strains_along_the_cell_vectors_in_the_plane_percent": [-2.64, -2.64], "principal_strains_in_the_plane_percent": [-2.64, -2.64], "strain_along_the_growth_percent": 2.65, "mean_bonds_A": {"Lu–O": 2.191}, "warning": "The spin–orbit shift of a valence edge with Lu 4f in it is r²SCAN's, and is too large. In LaLuO₃ the DFT code gives 0.21 eV in r²SCAN, and 0.04 eV in the hybrid itself.", "mean_B_O_B_angles_degrees": {"in the plane": 141.4, "across the plane": 143.7}, "electronic_permittivity_r2scan": 4.39, "share_of_exact_exchange": 0.228, "orbitals_of_the_edges_r2scan": {"valence": {"O 2p": 0.646, "Lu 5p": 0.007, "Lu 4f": 0.309, "La 5d": 0.025, "La 4f": 0.007}, "conduction": {"O 2p": 0.02, "Lu 5d": 0.317, "La 5d": 0.13, "La 4f": 0.532}}, "gap_eV": {"r²SCAN": 4.585, "HSE06": 6.287, "dielectric-dependent hybrid": 6.79, "that hybrid with spin–orbit coupling": 6.577}, "structure_before_relaxing_A": {"symbols": ["O", "O", "O", "O", "O", "O", "O", "O", "O", "O", "O", "O", "Lu", "Lu", "Lu", "Lu", "La", "La", "La", "La"], "cell": [[5.759, 0.0, 0.0], [0.0, 5.759, 0.0], [0.0, 0.0, 8.500227]], "positions": [[1.295775, 1.583725, -0.212508], [4.175275, 1.295775, 0.212508], [1.583725, 4.463225, -0.212508], [4.463225, 4.175275, 0.212508], [0.287947, 0.0, 2.125057], [2.591553, 2.8795, 2.125057], [1.295775, 1.583725, 4.462621], [4.175275, 1.295775, 4.037606], [1.583725, 4.463225, 4.462621], [4.463225, 4.175275, 4.037606], [-0.287947, 0.0, 6.375171], [3.167447, 2.8795, 6.375171], [0.0, 0.0, 0.0], [2.8795, 2.8795, 0.0], [0.0, 0.0, 4.250114], [2.8795, 2.8795, 4.250114], [2.8795, 0.0, 2.125057], [0.0, 2.8795, 2.125057], [2.8795, 0.0, 6.375171], [0.0, 2.8795, 6.375171]]}, "structure_after_relaxing_A": {"symbols": ["O", "O", "O", "O", "O", "O", "O", "O", "O", "O", "O", "O", "Lu", "Lu", "Lu", "Lu", "La", "La", "La", "La"], "cell": [[5.759, 0.0, 0.0], [0.0, 5.759, 0.0], [0.0, 0.0, 8.586261]], "positions": [[1.132453, 1.747772, 8.021705], [4.011953, 1.131728, 0.564555], [1.747047, 4.627272, 8.021705], [4.626547, 4.011228, 0.564555], [0.660468, 0.241842, 2.146565], [2.219032, 3.121342, 2.146565], [1.132453, 1.747772, 4.857686], [4.011953, 1.131728, 3.728575], [1.747047, 4.627272, 4.857686], [4.626547, 4.011228, 3.728575], [5.098532, -0.241842, 6.439696], [3.539968, 2.637658, 6.439696], [0.0, 0.0, -0.0], [2.8795, 2.8795, -0.0], [0.0, 0.0, 4.29313], [2.8795, 2.8795, 4.29313], [2.970433, -0.25636, 2.146565], [-0.090933, 2.62314, 2.146565], [2.788567, 0.25636, 6.439696], [0.090933, 3.13586, 6.439696]]}}], "superlattice": {"thicknesses_A": {"LaLuO₃": 23.6, "PbSnO₃": 26.4}, "atoms_held": [1, 3, 6, 8, 11, 14, 17, 20, 23, 26, 29, 31, 34, 36, 39, 42, 45, 48, 51, 53, 56, 59, 63, 66, 70, 73, 76, 79, 82, 85, 89, 92, 95, 98, 102, 105, 108, 111, 115, 118], "structure_before_relaxing_A": {"symbols": ["O", "O", "O", "O", "O", "O", "O", "O", "O", "O", "O", "O", "O", "O", "O", "O", "O", "O", "O", "O", "O", "O", "O", "O", "O", "O", "O", "O", "O", "O", "O", "O", "O", "Lu", "Lu", "Lu", "Lu", "Lu", "Lu", "Lu", "Lu", "Lu", "Lu", "Lu", "La", "La", "La", "La", "La", "La", "La", "La", "La", "La", "La", "O", "O", "O", "O", "O", "O", "O", "O", "O", "O", "O", "O", "O", "O", "O", "O", "O", "O", "O", "O", "O", "O", "O", "O", "O", "O", "O", "O", "O", "O", "O", "O", "O", "O", "O", "O", "O", "O", "O", "Sn", "Sn", "Sn", "Sn", "Sn", "Sn", "Sn", "Sn", "Sn", "Sn", "Sn", "Sn", "Sn", "Pb", "Pb", "Pb", "Pb", "Pb", "Pb", "Pb", "Pb", "Pb", "Pb", "Pb", "Pb", "Pb"], "cell": [[5.759, 0.0, 0.0], [0.0, 5.759, 0.0], [0.0, 0.0, 50.017649]], "positions": [[1.132453, 1.747772, 49.453093], [1.132453, 1.747772, 8.021705], [1.132453, 1.747772, 16.607966], [4.011953, 1.131728, 9.150816], [4.011953, 1.131728, 17.737077], [1.747047, 4.627272, 49.453093], [1.747047, 4.627272, 8.021705], [1.747047, 4.627272, 16.607966], [4.626547, 4.011228, 9.150816], [4.626547, 4.011228, 17.737077], [0.660468, 0.241842, 2.146565], [0.660468, 0.241842, 10.732826], [0.660468, 0.241842, 19.319087], [2.219032, 3.121342, 2.146565], [2.219032, 3.121342, 10.732826], [2.219032, 3.121342, 19.319087], [1.132453, 1.747772, 4.857686], [1.132453, 1.747772, 13.443947], [1.132453, 1.747772, 22.030208], [4.011953, 1.131728, 3.728575], [4.011953, 1.131728, 12.314836], [4.011953, 1.131728, 20.901097], [1.747047, 4.627272, 4.857686], [1.747047, 4.627272, 13.443947], [1.747047, 4.627272, 22.030208], [4.626547, 4.011228, 3.728575], [4.626547, 4.011228, 12.314836], [4.626547, 4.011228, 20.901097], [5.098532, 5.517158, 6.439696], [5.098532, 5.517158, 15.025957], [3.539968, 2.637658, 6.439696], [3.539968, 2.637658, 15.025957], [3.539968, 2.637658, 23.612218], [0.0, 0.0, 0.0], [0.0, 0.0, 8.586261], [0.0, 0.0, 17.172522], [2.8795, 2.8795, 8.586261], [2.8795, 2.8795, 17.172522], [0.0, 0.0, 4.29313], [0.0, 0.0, 12.879391], [0.0, 0.0, 21.465652], [2.8795, 2.8795, 4.29313], [2.8795, 2.8795, 12.879391], [2.8795, 2.8795, 21.465652], [2.970433, 5.50264, 2.146565], [2.970433, 5.50264, 10.732826], [2.970433, 5.50264, 19.319087], [5.668067, 2.62314, 2.146565], [5.668067, 2.62314, 10.732826], [5.668067, 2.62314, 19.319087], [2.788567, 0.25636, 6.439696], [2.788567, 0.25636, 15.025957], [0.090933, 3.13586, 6.439696], [0.090933, 3.13586, 15.025957], [0.090933, 3.13586, 23.612218], [1.300225, 1.57681, 25.350076], [1.300225, 1.57681, 33.474824], [1.300225, 1.57681, 41.599572], [4.179725, 1.30269, 25.936734], [4.179725, 1.30269, 34.061482], [4.179725, 1.30269, 42.18623], [4.179725, 1.30269, 0.293329], [1.579275, 4.45631, 25.350076], [1.579275, 4.45631, 33.474824], [1.579275, 4.45631, 41.599572], [4.458775, 4.18219, 25.936734], [4.458775, 4.18219, 34.061482], [4.458775, 4.18219, 42.18623], [4.458775, 4.18219, 0.293329], [0.369822, 0.029134, 27.674592], [0.369822, 0.029134, 35.79934], [0.369822, 0.029134, 43.924088], [2.509678, 2.908634, 27.674592], [2.509678, 2.908634, 35.79934], [2.509678, 2.908634, 43.924088], [1.300225, 1.57681, 29.999108], [1.300225, 1.57681, 38.123856], [1.300225, 1.57681, 46.248604], [4.179725, 1.30269, 29.41245], [4.179725, 1.30269, 37.537198], [4.179725, 1.30269, 45.661946], [1.579275, 4.45631, 29.999108], [1.579275, 4.45631, 38.123856], [1.579275, 4.45631, 46.248604], [4.458775, 4.18219, 29.41245], [4.458775, 4.18219, 37.537198], [4.458775, 4.18219, 45.661946], [5.389178, 5.729866, 23.612218], [5.389178, 5.729866, 31.736966], [5.389178, 5.729866, 39.861714], [5.389178, 5.729866, 47.986462], [3.249322, 2.850366, 31.736966], [3.249322, 2.850366, 39.861714], [3.249322, 2.850366, 47.986462], [0.0, 0.0, 25.643405], [0.0, 0.0, 33.768153], [0.0, 0.0, 41.892901], [2.8795, 2.8795, 25.643405], [2.8795, 2.8795, 33.768153], [2.8795, 2.8795, 41.892901], [2.8795, 2.8795, 0.0], [0.0, 0.0, 29.705779], [0.0, 0.0, 37.830527], [0.0, 0.0, 45.955275], [2.8795, 2.8795, 29.705779], [2.8795, 2.8795, 37.830527], [2.8795, 2.8795, 45.955275], [2.92934, 5.68951, 27.674592], [2.92934, 5.68951, 35.79934], [2.92934, 5.68951, 43.924088], [5.70916, 2.81001, 27.674592], [5.70916, 2.81001, 35.79934], [5.70916, 2.81001, 43.924088], [2.82966, 0.06949, 23.612218], [2.82966, 0.06949, 31.736966], [2.82966, 0.06949, 39.861714], [2.82966, 0.06949, 47.986462], [0.04984, 2.94899, 31.736966], [0.04984, 2.94899, 39.861714], [0.04984, 2.94899, 47.986462]]}, "structure_after_relaxing_A": {"symbols": ["O", "O", "O", "O", "O", "O", "O", "O", "O", "O", "O", "O", "O", "O", "O", "O", "O", "O", "O", "O", "O", "O", "O", "O", "O", "O", "O", "O", "O", "O", "O", "O", "O", "Lu", "Lu", "Lu", "Lu", "Lu", "Lu", "Lu", "Lu", "Lu", "Lu", "Lu", "La", "La", "La", "La", "La", "La", "La", "La", "La", "La", "La", "O", "O", "O", "O", "O", "O", "O", "O", "O", "O", "O", "O", "O", "O", "O", "O", "O", "O", "O", "O", "O", "O", "O", "O", "O", "O", "O", "O", "O", "O", "O", "O", "O", "O", "O", "O", "O", "O", "O", "Sn", "Sn", "Sn", "Sn", "Sn", "Sn", "Sn", "Sn", "Sn", "Sn", "Sn", "Sn", "Sn", "Pb", "Pb", "Pb", "Pb", "Pb", "Pb", "Pb", "Pb", "Pb", "Pb", "Pb", "Pb", "Pb"], "cell": [[5.759, 0.0, 0.0], [0.0, 5.759, 0.0], [0.0, 0.0, 50.017649]], "positions": [[1.149396, 1.829191, 49.87833], [1.132453, 1.747772, 8.021705], [1.135098, 1.742034, 16.593423], [4.011953, 1.131728, 9.150816], [4.000926, 1.127946, 17.732247], [1.842831, 4.63865, 49.893424], [1.747047, 4.627272, 8.021705], [1.737241, 4.623069, 16.605371], [4.626547, 4.011228, 9.150816], [4.612895, 4.021582, 17.766134], [0.581847, 0.206018, 2.194546], [0.660468, 0.241842, 10.732826], [0.644927, 0.243781, 19.311316], [2.289239, 3.057199, 2.163716], [2.219032, 3.121342, 10.732826], [2.224592, 3.108664, 19.31536], [1.12092, 1.756898, 4.847903], [1.132453, 1.747772, 13.443947], [0.935121, 1.925161, 21.857096], [3.993818, 1.117564, 3.746631], [4.011953, 1.131728, 12.314836], [4.007712, 1.148738, 20.86177], [1.762084, 4.642204, 4.826553], [1.747047, 4.627272, 13.443947], [1.77635, 4.673296, 21.862909], [4.647498, 3.984794, 3.767319], [4.626547, 4.011228, 12.314836], [4.608427, 4.016966, 21.015212], [5.09243, 5.511884, 6.454555], [5.098532, 5.517158, 15.025957], [3.539738, 2.631526, 6.44799], [3.539968, 2.637658, 15.025957], [3.38017, 2.940012, 23.647356], [0.008985, -0.045443, 0.042399], [0.0, 0.0, 8.586261], [-0.009762, 0.006073, 17.172572], [2.8795, 2.8795, 8.586261], [2.877665, 2.875458, 17.173268], [-0.026167, -0.003925, 4.320432], [0.0, 0.0, 12.879391], [0.010295, 0.026195, 21.432313], [2.896271, 2.876946, 4.319692], [2.8795, 2.8795, 12.879391], [2.834415, 2.832512, 21.449245], [2.908579, 5.524671, 2.153802], [2.970433, 5.50264, 10.732826], [2.953045, 5.487373, 19.321609], [5.681435, 2.616775, 2.161494], [5.668067, 2.62314, 10.732826], [5.655373, 2.639221, 19.364252], [2.782186, 0.253368, 6.442761], [2.788567, 0.25636, 15.025957], [0.088894, 3.131993, 6.44349], [0.090933, 3.13586, 15.025957], [0.032309, 3.112528, 23.564245], [1.222714, 1.682476, 25.289951], [1.300225, 1.57681, 33.474824], [1.313125, 1.577231, 41.590256], [4.19625, 1.331319, 25.999798], [4.179725, 1.30269, 34.061482], [4.214627, 1.342322, 42.183145], [4.048464, 1.285293, 0.566046], [1.569123, 4.454148, 25.261169], [1.579275, 4.45631, 33.474824], [1.575608, 4.459183, 41.586065], [4.501892, 4.171002, 25.964051], [4.458775, 4.18219, 34.061482], [4.436823, 4.220311, 42.180471], [4.471195, 4.067643, 0.602534], [0.403109, 0.030004, 27.668086], [0.369822, 0.029134, 35.79934], [0.383644, 0.074681, 43.911605], [2.506916, 2.94234, 27.666433], [2.509678, 2.908634, 35.79934], [2.519092, 2.98638, 43.915557], [1.324498, 1.564769, 30.012586], [1.300225, 1.57681, 38.123856], [1.325923, 1.606043, 46.210076], [4.19444, 1.320202, 29.406058], [4.179725, 1.30269, 37.537198], [4.255637, 1.395566, 45.609476], [1.570329, 4.449235, 30.002807], [1.579275, 4.45631, 38.123856], [1.604626, 4.484172, 46.226172], [4.433694, 4.221495, 29.39979], [4.458775, 4.18219, 37.537198], [4.412488, 4.256385, 45.640832], [5.367315, 5.607626, 23.644959], [5.393222, 5.731968, 31.735023], [5.389178, 5.729866, 39.861714], [5.456211, 5.950365, 47.928721], [3.253343, 2.85566, 31.735146], [3.249322, 2.850366, 39.861714], [3.224865, 3.032555, 48.028469], [-0.001288, 0.040428, 25.648079], [0.0, 0.0, 33.768153], [0.004757, 0.005477, 41.885833], [2.895586, 2.879618, 25.640869], [2.8795, 2.8795, 33.768153], [2.881787, 2.884188, 41.891277], [2.855251, 2.874531, 0.094561], [0.011568, 0.010196, 29.704821], [0.0, 0.0, 37.830527], [0.009983, -0.00141, 45.92908], [2.880004, 2.883921, 29.704129], [2.8795, 2.8795, 37.830527], [2.900744, 2.877901, 45.951618], [2.960738, 5.678509, 27.709453], [2.92934, 5.68951, 35.79934], [2.939849, 5.636628, 43.914077], [5.706242, 2.834465, 27.675122], [5.70916, 2.81001, 35.79934], [5.704217, 2.771357, 43.911344], [2.831072, -0.003859, 23.551386], [2.834151, 0.069339, 31.742984], [2.82966, 0.06949, 39.861714], [2.842059, -0.156833, 47.965304], [0.05636, 2.951025, 31.748752], [0.04984, 2.94899, 39.861714], [0.068656, 2.698055, 47.953513]]}}, "run_times": ["r²SCAN relaxation of a strained layer in the DFT code, 4 runs (20 atoms): 47 to 63 s each on 16 vCPUs (AMD EPYC).", "r²SCAN bands and permittivity of a strained layer in the DFT code, 2 runs (20 atoms): 128 to 135 s each on 16 vCPUs (AMD EPYC).", "r²SCAN, HSE06, dielectric-dependent hybrid and spin–orbit levels of a strained layer in the DFT code, 2 runs (20 atoms): 162 to 230 s each on 16 vCPUs (AMD EPYC).", "r²SCAN relaxation of the superlattice (120 atoms): 440 s on 16 vCPUs (Intel Xeon)."]}